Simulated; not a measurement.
{"formula": "Sr2HfS4", "space_group": "Pbam", "property": "surface energy and band edges", "of": {"face": "(1 1 1)", "termination": "2 S, with Sr at 0.18 Å beneath it as cut"}, "method": {"name": "r²SCAN+rVV10 on a slab, with HSE06 for the band edges that are marked so", "program": "dft", "known_error": "In our tests on ten faces, ionisation energies were on average 0.4 eV off in HSE06 and 0.8 in r²SCAN, and up to 1.1 and 1.7 too low (MgO), and seven faces' affinities 0.3 and 0.4 eV off on average, and up to 0.9 and 1.2; the surface energy is untested."}, "notes": ["The cut breaks 9.7 Sr–S (2.90 to 3.33 Å) and 3.9 Hf–S (2.63 Å) bonds per nm², for the two new faces together.", "The slab is bare and stoichiometric. A learned potential (PET-OMat) chose its cut and starting positions, from which r²SCAN+rVV10 relaxed it, with its middle held. A reconstruction may have been missed.", "The values leave out spin–orbit coupling.", "The remaining notes are on the crystal's structure and ground state.", "The gap in r²SCAN+rVV10 is typically 20 to 30% too narrow, by our tests."], "caution": "Some of these results are doubtful; see the notes after them.", "values": {"surface_energy_J_per_m2": 0.63, "ionisation_energy_eV": 4.45, "electron_affinity_eV": 2.65, "ionisation_energy_hse06_eV": 4.78, "electron_affinity_hse06_eV": 2.39, "gap_at_face_eV": 1.8, "tensile_surface_stress_averaged_over_directions_N_per_m": -0.2, "outer_atoms_move_out_from_slab_middle_A": {"S": {"least": -1.62, "greatest": 0.04}}}, "structure": {"cell": {"a": 7.314, "b": 11.854, "c": 3.977}, "sites": [["Sr", "4g", 0.089, 0.3194, 0], ["Hf", "2b", 0, 0, 0.5], ["S", "4g", 0.2208, 0.0505, 0], ["S", "4h", 0.1231, 0.8033, 0.5]], "relaxed_in": "r²SCAN+rVV10", "starting_structure": "a calculated one from the Alexandria database", "slab": {"atoms": 84, "thickness_A": 20.1, "surface_cell": {"a": 8.33, "b": 12.5, "gamma": 81.3}}}, "ground_state": {"method": "r²SCAN+rVV10", "program": "dft", "energy_above_hull_meV_per_atom": 30, "magnetic_order": "none"}, "notes_on_the_results": {"notes": ["Relaxing moves S atoms by up to 1.7 Å, so the values are of a face that has rearranged, and may no longer end as it was cut."]}, "run_times": {"this_property": ["The learned potential PET-OMat, first guess at the structure, which DFT may not use (14 atoms): 10 s on 4 vCPUs (Intel Xeon).", "The learned potential PET-OMat, screening and relaxations of candidate slabs, 3 runs (at most 128 atoms): from 70 s (1 face) to 6.4 min (13 faces) on 16 vCPUs (AMD EPYC), summing to 8.8 min.", "r²SCAN+rVV10 relaxation in a fixed cell, 6 runs (cell with vacuum): from 13 s (14 atoms, 15 k-points, 6 steps) to 1.9 min (84 atoms, 6 k-points, 6 steps) on 16 vCPUs (Intel Xeon), summing to 6.6 min.", "r²SCAN+rVV10 single point, 8 runs (cell with vacuum): from 9 s (56 atoms, 2 k-points) to 67 s (84 atoms, 6 k-points) on 16 vCPUs, summing to 4.6 min.", "r²SCAN+rVV10 single point, 5 runs (14 atoms): from 9 s (8 k-points, cell with vacuum) to 45 s (18 k-points, cell with vacuum) on 4 vCPUs, summing to 2.5 min.", "r²SCAN+rVV10 single point with band energies, 3 runs (cell with vacuum): from 74 s (28 atoms, 18 k-points, bands at 26 k-points) to 3.6 min (84 atoms, 6 k-points, bands at 14 k-points) on 16 vCPUs (Intel Xeon), summing to 8.4 min.", "r²SCAN+rVV10 single point with band energies, 2 runs (14 atoms, 30 k-points, bands at 1 k-point): 22 s each on 4 vCPUs (Intel Xeon).", "HSE06 single point with band energies (14 atoms, 30 k-points, bands at 1 k-point): 23 s on 16 vCPUs (Intel Xeon).", "HSE06 single point, 3 runs (cell with vacuum): from 34 s (14 atoms, 8 k-points) to 2.8 min (56 atoms, 2 k-points) on 16 vCPUs (Intel Xeon), summing to 5.3 min.", "Together these used 9.3 vCPU-hours.", "These runs were for 3 cuts of its faces together."]}}